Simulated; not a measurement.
{"formula": "MnV2Te4", "space_group": "C2/m", "property": "band gap", "method": {"name": "HSE06, without phonons or spin–orbit coupling", "program": "dft", "known_error": "In our tests HSE06 and r²SCAN disagreed on which magnets are half-metals, as on Co₂MnSi and Co₂FeSi, and we have no test of one spin's gap against measurement."}, "notes": ["HSE06 exaggerates a metal's splitting of the spins, and can make a half-metal of one that really has no such gap, or no moments.", "The calculation keeps the crystal's symmetry, so it could miss a gap that needs orbitals or charges to order, or atoms to pair.", "The remaining notes are on the crystal's structure and ground state.", "r²SCAN can give a metal moments that are too large, or that the real one lacks, and can choose the wrong order."], "values": {"band_gap_eV": 0.0, "gap_of_one_spin_eV": 1.14}, "structure": {"cell": {"a": 14.534, "b": 4.002, "c": 6.786, "beta": 116.49}, "sites": [["Mn", "2a", 0, 0, 0], ["V", "4i", 0.2548, 0, 0.2969], ["Te", "4i", 0.1157, 0, 0.4587], ["Te", "4i", 0.3593, 0, 0.0189]], "relaxed_in": "r²SCAN", "starting_structure": "a calculated one from the Alexandria database"}, "ground_state": {"method": "r²SCAN", "program": "dft", "energy_above_hull_meV_per_atom": 11, "band_gap_eV": 0.0, "band_gap_with_spin_orbit_eV": 0.0, "magnetic_order": "ferromagnetic"}, "notes_on_the_results": {"notes": ["The valence and conduction bands overlap, by at least 0.37 eV.", "It is a half-metal in HSE06: the minority spin has a gap of 1.14 eV, with the Fermi level about 0.2 eV above the gap's lower edge.", "In r²SCAN it is a half-metal too."]}, "run_times": {"this_property": ["HSE06 single point with band energies, 2 runs (7 atoms, 80 k-points, bands at 9 k-points, spin-polarised): 6.4 to 11 min each on 16 vCPUs (AMD EPYC).", "PBEsol+U single point, 6 runs (7 atoms, 16 k-points, spin-polarised): 8 to 13 s each on 4 vCPUs (AMD EPYC), summing to 62 s.", "PBEsol+U search for the lowest filling of the orbitals (7 atoms, 16 k-points, spin-polarised, light settings): 22 s on 4 vCPUs (AMD EPYC).", "Together these used 4.8 vCPU-hours."]}}